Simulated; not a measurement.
{"formula": "LuSBr", "space_group": "Pmmn", "property": "Seebeck coefficient against doping and temperature", "of": {"carriers": "holes"}, "method": {"name": "Boltzmann equation at a constant relaxation time, on r²SCAN's bands with spin–orbit coupling and without rVV10", "program": "The DFT code and BoltzTraP2 26.3.1", "known_error": "In our only tests with gaps over 1 eV in r²SCAN, on three oxides and TiCoSb, whose gaps reach 2.2 eV, it fell short of all 14 measured coefficients, typically by a third."}, "notes": ["BoltzTraP2 interpolated the bands from 255 k-points that symmetry leaves distinct, and misses further points near the edges by about 2 meV.", "Each mass is that of one parabolic band with as many holes and the same conductivity or Seebeck coefficient.", "The values without an axis are for grains of all orientations side by side.", "While one sign of carrier conducts, the coefficient depends on how the relaxation time changes with energy, and not on its length. The second set of values has scattering in proportion to the density of states, which in doped crystals missed measurements by more, nearly always falling short, and sometimes had the wrong sign.", "Doping only moves the Fermi level in the static crystal's bands, which is crude at 10²¹ per cm³. Phonon drag and polarons are left out, and whether the crystal can be so doped or so heated isn't calculated.", "The remaining notes are on the crystal's structure and ground state.", "The gap in r²SCAN+rVV10 is typically 20 to 30% too narrow, by our tests."], "caution": "Some of these results are doubtful; see the notes after them.", "values": {"net_doping_per_cm3": [1e+18, 1e+19, 1e+20, 1e+21], "seebeck_coefficient_microvolt_per_K": {"300 K": [473, 281, 131, 49], "600 K": [605, 409, 227, 98], "900 K": [688, 490, 299, 144]}, "seebeck_coefficient_with_scattering_by_density_of_states_microvolt_per_K": {"300 K": [392, 201, 53, -17], "600 K": [505, 309, 129, 9], "900 K": [580, 382, 192, 43]}, "seebeck_coefficient_by_axis_microvolt_per_K": {"a": {"300 K": [480, 288, 137, 53], "600 K": [614, 418, 236, 108], "900 K": [699, 501, 310, 154]}, "b": {"300 K": [470, 278, 127, 42], "600 K": [598, 402, 220, 84], "900 K": [676, 478, 287, 129]}, "c": {"300 K": [470, 277, 121, 82], "600 K": [613, 417, 240, 139], "900 K": [716, 519, 330, 180]}}, "conductivity_over_relaxation_time_1e18_per_ohm_m_s": {"300 K": [0.04, 0.39, 3.3, 21], "600 K": [0.029, 0.29, 2.7, 18], "900 K": [0.022, 0.22, 2.1, 16]}, "conductivity_over_relaxation_time_by_axis_1e18_per_ohm_m_s": {"a": {"300 K": [0.043, 0.42, 3.6, 24], "600 K": [0.033, 0.33, 3.1, 22], "900 K": [0.026, 0.26, 2.5, 20]}, "b": {"300 K": [0.071, 0.69, 5.6, 34], "600 K": [0.05, 0.49, 4.4, 28], "900 K": [0.035, 0.35, 3.3, 23]}, "c": {"300 K": [0.0075, 0.073, 0.58, 3.8], "600 K": [0.0053, 0.053, 0.48, 3.8], "900 K": [0.0043, 0.043, 0.42, 3.6]}}, "fermi_level_below_the_valence_band_top_eV": {"300 K": [-0.08, -0.01, 0.07, 0.24], "600 K": [-0.23, -0.11, 0.02, 0.21], "900 K": [-0.41, -0.24, -0.05, 0.17]}, "conductivity_mass_in_electron_masses": {"300 K": [0.7, 0.72, 0.86, 1.4], "600 K": [0.96, 0.97, 1.1, 1.6], "900 K": [1.3, 1.3, 1.4, 1.8]}, "seebeck_mass_in_electron_masses": {"300 K": [0.85, 0.88, 1.1, 1.6], "600 K": [1.2, 1.2, 1.3, 1.7], "900 K": [1.5, 1.5, 1.6, 1.9]}, "highest_power_factor_over_relaxation_time_1e10_W_per_m_K2_s": {"300 K": 6.1, "600 K": 18, "900 K": 32}, "doping_at_that_power_factor_per_cm3": {"300 K": 3e+20, "600 K": 5e+20, "900 K": 1e+21}, "seebeck_coefficient_at_that_power_factor_microvolt_per_K": {"300 K": 93, "600 K": 129, "900 K": 144}, "with_a_coefficient_of_at_least_100_microvolt_per_K": {"highest_power_factor_over_relaxation_time_1e10_W_per_m_K2_s": {"300 K": 6.1}, "doping_at_that_power_factor_per_cm3": {"300 K": 2e+20}, "seebeck_coefficient_at_that_power_factor_microvolt_per_K": {"300 K": 100}}, "gap_of_these_bands_eV": 3.07}, "structure": {"origin_choice": 2, "cell": {"a": 3.928, "b": 5.26, "c": 7.991}, "sites": [["Lu", "2a", 0.25, 0.25, 0.1355], ["S", "2b", 0.25, 0.75, 0.0922], ["Br", "2b", 0.25, 0.75, 0.6246]], "relaxed_in": "r²SCAN+rVV10", "starting_structure": "a calculated one from the Materials Project"}, "ground_state": {"method": "r²SCAN+rVV10", "program": "dft", "energy_above_hull_meV_per_atom": 0, "magnetic_order": "none"}, "notes_on_the_results": {"notes": ["The bands have a gap of 3.07 eV, against a gap of 3.15 eV without spin–orbit coupling.", "Within 0.3 eV of their top, the valence bands have maxima at Γ (one valley), at Γ (one valley, 0.10 eV lower) and at a point near k = (0, 0.35, 0.5) (2 valleys, 0.24 eV lower). Here k is in the reciprocal axes of the conventional cell. Valleys with a barrier of under 15 meV between them count as one.", "The highest power factor is sought among the dopings of 10¹⁷ to 10²¹ per cm³ that give the coefficient the carriers' own sign, and leave the Fermi level within 0.5 eV of the gap. At 900 K it is still rising at one of those limits. At 300 K its coefficient is under 100 μV/K in size, so the carriers' own conduction of heat would leave a poor thermoelectric.", "The remaining notes are on the crystal's structure and ground state.", "Learned potentials relaxed some other structures of this formula and put them higher, and DFT didn't calculate them, so one may still be lower."]}, "run_times": {"this_property": ["r²SCAN single point, 2 runs (6 atoms): 5 s (48 k-points) and 9 s (240 k-points) on 4 vCPUs (AMD EPYC).", "r²SCAN single point with band energies, 2 runs (6 atoms, 48 k-points): 5 s (bands at 19 k-points) and 10 s (bands at 87 k-points) on 4 vCPUs (AMD EPYC).", "r²SCAN+SOC single point with band energies, 3 runs (6 atoms, 48 k-points): from 9 s (bands at 54 k-points) to 17 s (bands at 157 k-points) on 16 vCPUs (AMD EPYC), summing to 36 s.", "BoltzTraP2, band interpolation and Boltzmann transport (6 atoms, 8 bands, 255 irreducible k-points): 4 s on 4 vCPUs (Intel Xeon).", "BoltzTraP2, band interpolation and search for valleys (6 atoms, 8 bands, 255 irreducible k-points): 3 s on 4 vCPUs (Intel Xeon).", "Together these used 12 vCPU-minutes."]}}